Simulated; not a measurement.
{"formula": "K2PbCl2F2", "space_group": "I4/mmm", "property": "relaxed structure and formation energy", "method": {"name": "r²SCAN+rVV10", "program": "dft"}, "notes": ["A learned potential took the relaxation's first steps, and DFT finished it. No distortion of lower symmetry was looked for, except any that an order of spins or orbitals brings, so the crystal may be unstable against one.", "The values with spin–orbit coupling rest on a further run, with no atom moved. All the others leave it out. In our tests on four compounds of Pb, formation energies lay 0.12 eV per atom below measured enthalpies on average without the coupling, and 0.03 below with it.", "The hull is built from a list of measured and predicted phases of these elements, in the same method. Most of those were relaxed by a learned potential and then loosely by DFT, which in a few left the potential's cell as it was.", "Without spin–orbit coupling, which lowers free atoms of Tl, Pb, Bi and Po, the cohesive energy is too high.", "The formation energy is relative to bcc K, fcc Pb, Cl₂ molecules and F₂ molecules.", "Our list of phases has no other structure of this formula, so none was compared.", "Without spin–orbit coupling, the gap in r²SCAN+rVV10 of a halide of Tl or Pb is typically about 10% too narrow.", "With spin–orbit coupling a gap in r²SCAN+rVV10 is usually too narrow, so it needn't be nearer the real one than the gap without."], "values": {"formation_energy_eV_per_atom": -2.327, "energy_above_hull_meV_per_atom": 91, "cohesive_energy_eV_per_atom": 3.66, "band_gap_eV": 3.71, "gap_is_direct": true, "least_direct_gap_eV": 3.71, "density_g_per_cm3": 3.62, "volume_Å3_per_atom": 25.86, "magnetic_order": "none", "formation_energy_with_spin_orbit_eV_per_atom": -2.278, "band_gap_with_spin_orbit_eV": 2.81, "least_direct_gap_with_spin_orbit_eV": 2.81, "dimensions_of_bonding": 3, "is_polar": false, "nearest_neighbours_Å": {"Pb–F": 2.36, "Pb–Cl": 2.86, "K–Cl": 3.07}, "neighbours": {"K": "5 Cl (1 at 3.07 and 4 at 3.40 Å) and 4 F at 3.23 Å", "Pb": "4 F at 2.36 Å and 2 Cl at 2.86 Å [PbF₄Cl₂ octahedron]", "Cl": "1 Pb at 2.86 Å and 5 K (1 at 3.07 and 4 at 3.40 Å)", "F": "2 Pb at 2.36 Å (180° apart) and 4 K at 3.23 Å"}, "shortest_distances_of_other_pairs_Å": {"K–Pb": 4.0}, "lowest_mixture_of_other_formulas": [{"formula": "KCl", "space_group": "Fm-3m", "share_of_atoms": 0.571, "formation_energy_eV_per_atom": -2.288, "structure_is_from": "the Materials Project"}, {"formula": "PbF2", "space_group": "Pnma", "share_of_atoms": 0.429, "formation_energy_eV_per_atom": -2.591, "structure_is_from": "the Materials Project"}], "energy_above_that_mixture_meV_per_atom": 91}, "structure": {"cell": {"a": 4.716, "c": 16.281}, "sites": [["K", "4e", 0, 0, 0.3646], ["Pb", "2a", 0, 0, 0], ["Cl", "4e", 0, 0, 0.1758], ["F", "4c", 0, 0.5, 0]], "relaxed_in": "r²SCAN+rVV10", "before_relaxation": {"source": "a calculated one from the Alexandria database", "space_group": "I4/mmm", "cell": {"a": 4.803, "c": 16.832}, "sites": [["K", "4e", 0, 0, 0.3595], ["Pb", "2a", 0, 0, 0], ["Cl", "4e", 0, 0, 0.173], ["F", "4c", 0, 0.5, 0]]}}, "notes_on_the_results": {"notes": ["Through its 2 Cl and 4 F, Pb shares corners with 4 Pb (Pb–F–Pb 180°). That count leaves out K.", "No moments survive from a start with parallel spins.", "The band gap is direct, at the zone-boundary point k = (0.5, 0.5, 0). The valence bands are as high at the zone-boundary point k = (0.5, 0.5, 0.5), to within 0.01 eV. Here k is in the reciprocal axes of the conventional cell."], "on_the_method": {"known_error": "On compounds with a large volume per atom in our tests, it missed measured formation enthalpies by 0.06 eV per atom and volumes by 1.7% on average. Its competing phases and elements may have used any of our builds. Put on one zero, their energies agreed within 0.13 meV per atom in nine of ten, but about one magnetic run in fifty ended in another state."}}, "run_times": {"relaxation_and_ground_state": ["The learned potential PET-MAD, first guess at the structure, which DFT may not use (7 atoms): 12 s on 4 vCPUs (AMD EPYC).", "r²SCAN+rVV10 single point, 3 runs (7 atoms): from 7 s (36 k-points) to 12 s (243 k-points) on 4 vCPUs (Intel Xeon), summing to 30 s.", "r²SCAN+rVV10 relaxation (7 atoms, 75 k-points, 6 steps): 16 s on 4 vCPUs (Intel Xeon).", "r²SCAN+rVV10 single point with band energies, 2 runs (7 atoms, 75 k-points): 7 s (bands at 8 k-points) and 10 s (bands at 40 k-points) on 4 vCPUs (Intel Xeon).", "r²SCAN+rVV10+SOC single point with band energies (7 atoms, 36 k-points, bands at 11 k-points): 15 s on 4 vCPUs (Intel Xeon).", "r²SCAN+rVV10+SOC single point with band energies (7 atoms, 36 k-points, with a search for the band edges over many further k-points): 10 s on 16 vCPUs (Intel Xeon).", "Together these used 8.7 vCPU-minutes."]}}